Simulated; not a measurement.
{"material": "amorphous SiO₂/largely crystalline HfO₂ with an oxide layer of Rb", "family": "dipole layers between amorphous silica and largely crystalline hafnia", "design": {"dopant": "Rb", "codopant": null, "share": 50}, "added_cations_1e14_per_cm2": {"Rb": 7.26}, "method": "Learned potentials made this structure. NEP89 quenched the two films, and PET-MAD relaxed them, and then, with every mass set to 25 u, melted the middle of the stack at 5000 K, held it at 3200 K for 4.5 ps, cooled it to 1400 K in 9 ps and then to 100 K, and relaxed it. r²SCAN at 500 eV (PAW, Γ point, dipole correction) then relaxed it for up to 12 steps, towards 0.12 eV/Å. Atoms tagged 0 stayed where the potentials put them, and those tagged 2 moved as one body. The undoped stacks' and crystalline oxides' values were calculated beforehand in the DFT code, with the same PAW files. A threshold shift is the vacuum step of a blank, which is the same stack with a layer of HfO₂, less this stack's.", "check_against_measurements": "This method missed its check: for six elements, differences between mean shifts were 0.32 V off, where 0.25 was allowed and predicting no change gives 0.44. That supports a large change's direction, and not its size. The other quantities are unchecked. No measured shift was compared for Rb.", "limits": "There is no silicon channel, gate metal or fixed charge, and the layer was put at the interface by hand. The potentials have no explicit long-range electrostatics. PET-MAD's energies favour large dipoles more than r²SCAN's do, so it probably exaggerates differences between layers. The slab's free faces can set its gap. The melt's height is fixed by an assumed volume for each oxide, which the added thickness mostly repeats.", "note": "This is one small glass. Its step scatters from glass to glass by 0.6 to 1.2 V, depending on the layer, so only the mean of many is a prediction. A state's shares are as the DFT code divides it among the atoms, and another division would give other shares.", "zero_of_the_shifts": "The blank only adds HfO₂ to HfO₂, which should shift nothing, yet its vacuum step lies 0.26 ± 0.05 V from that of the stack with no layer, for an unknown cause. So the zero of these shifts is unsure by about that much, and those from the blank were mostly more negative than the measured ones.", "threshold_shift_of_all_cells_V": {"mean": -2.166, "standard_error": 0.126, "cells": 112, "mean_from_the_stack_with_no_layer": -1.906}, "r2SCAN": {"vacuum_step_hafnia_less_silica_eV": 2.766, "slab_gap_eV": 1.773, "highest_filled_state_shares": {"O": 0.91, "Si": 0.0, "Hf": 0.06, "Rb": 0.03}, "lowest_empty_state_shares": {"O": 0.62, "Si": 0.3, "Hf": 0.0, "Rb": 0.08}, "threshold_shift_V": -4.184, "largest_force_left_eV_per_angstrom": 0.067, "dopants": {"Rb": {"effective_coordination_number": 4.31, "oxygen_bond_angstrom": 2.859, "share_of_its_oxygens_on_Si": 0.71, "share_of_its_oxygens_on_Hf": 0.36}}, "Si_O_Si_bridges": 45, "oxygens_on_one_Si": 7, "O_O_bonds": 0}, "structure_from_the_learned_potentials": {"cell_angstrom": [10.5, 10.5, 30.0], "elements": "O O O O O O Si O O O O O Si Si O O Si O O Si O O Si Si O O O Si O Si Si O O O O O Si O O O Si O O Si Si Si O Si Si Si Si Si O O Si Si O O O O O Si O O Si O O O O O O O Hf O Hf Hf O Hf Hf Hf O Hf O O O O O O O Hf Hf O Hf Hf O O O O Hf O O O Hf O O O O Hf O O O O O Hf O O O Hf Hf Hf O Hf O O O Hf Hf O O O O O O O O O O Hf Hf O O O Hf O Rb Rb O Rb O O Rb Rb Rb Rb Rb O", "tags": "110111010000111101000011111101010110011010100010111110011111100110000001211121212222122121212111212211212112111221112111122221221122122221211122111111111111", "positions_angstrom": [[8.381, 3.223, 13.773], [3.726, 9.562, 13.559], [5.738, 10.232, 6.55], [8.456, 5.759, 17.219], [5.301, 7.412, 13.846], [3.6, 0.304, 11.146], [6.43, 6.566, 7.778], [2.242, 8.618, 11.726], [1.25, 0.537, 7.663], [0.655, 1.933, 5.543], [3.642, 8.702, 6.988], [6.142, 5.999, 9.3], [7.605, 4.616, 14.134], [5.224, 6.999, 10.401], [10.034, 1.367, 9.332], [6.202, 9.747, 12.866], [0.728, 7.141, 8.179], [4.868, 2.423, 9.964], [9.621, 7.134, 5.633], [8.644, 1.46, 8.518], [10.139, 5.967, 7.937], [3.02, 0.403, 5.87], [5.636, 6.309, 12.7], [9.072, 9.701, 12.158], [8.63, 5.894, 13.846], [6.225, 0.456, 10.472], [0.088, 6.946, 12.237], [2.718, 10.072, 12.384], [0.461, 9.756, 5.438], [5.219, 9.073, 13.998], [0.999, 1.764, 8.7], [4.388, 6.136, 11.602], [2.16, 6.698, 7.527], [0.845, 7.362, 9.778], [9.029, 8.652, 13.436], [4.944, 6.432, 7.064], [1.363, 0.512, 6.047], [7.479, 2.436, 9.172], [8.872, 0.75, 12.661], [7.773, 0.113, 8.292], [3.755, 1.172, 9.831], [8.379, 9.39, 6.121], [7.16, 4.281, 15.659], [7.14, 9.61, 7.178], [4.124, 10.233, 6.928], [3.674, 7.267, 7.699], [6.193, 4.928, 13.373], [10.28, 2.947, 6.528], [0.81, 8.07, 11.262], [9.768, 7.157, 13.698], [6.983, 5.074, 17.069], [6.432, 2.02, 10.389], [1.71, 0.612, 12.981], [0.056, 8.493, 7.584], [9.87, 8.713, 6.131], [6.422, 9.571, 11.283], [7.111, 2.596, 11.706], [10.42, 9.427, 11.306], [6.648, 6.824, 11.563], [7.982, 9.261, 11.06], [9.796, 3.081, 11.567], [9.252, 5.818, 6.58], [8.962, 2.128, 7.066], [5.409, 8.629, 10.527], [8.65, 2.388, 12.367], [9.746, 4.379, 5.937], [3.961, 7.389, 9.294], [6.796, 8.162, 7.842], [7.65, 5.815, 6.986], [4.055, 0.388, 8.421], [0.745, 3.134, 7.843], [2.296, 1.959, 9.626], [5.26, 6.714, 23.032], [7.05, 6.799, 19.161], [5.292, 0.375, 19.35], [8.938, 5.793, 19.205], [5.259, 2.83, 24.506], [7.022, 8.31, 20.464], [3.509, 4.126, 24.136], [1.756, 0.445, 18.855], [1.76, 2.831, 24.508], [7.01, 9.377, 24.133], [0.01, 0.347, 22.747], [7.009, 2.876, 22.551], [8.753, 9.515, 20.788], [5.262, 8.082, 24.503], [5.259, 0.022, 24.558], [5.3, 9.498, 20.802], [3.507, 2.875, 22.551], [1.785, 5.667, 19.409], [3.509, 9.376, 24.133], [8.761, 1.736, 20.912], [7.007, 4.126, 24.135], [0.046, 3.057, 20.387], [7.034, 9.667, 18.874], [1.763, 4.254, 20.81], [3.509, 0.348, 22.744], [10.313, 9.718, 18.777], [8.757, 6.712, 23.033], [0.013, 8.127, 22.547], [1.781, 6.997, 20.938], [6.793, 4.241, 18.481], [0.01, 9.374, 24.134], [1.752, 1.757, 20.804], [3.51, 5.599, 22.746], [3.422, 6.966, 18.908], [5.274, 1.715, 20.909], [1.759, 6.712, 23.031], [3.735, 9.674, 18.801], [3.63, 1.687, 18.907], [8.698, 4.215, 20.458], [8.76, 8.081, 24.504], [8.759, 0.023, 24.562], [6.975, 3.089, 20.344], [3.394, 4.477, 18.846], [5.632, 5.959, 17.092], [0.01, 2.874, 22.553], [8.75, 0.419, 19.353], [0.032, 8.428, 20.401], [3.488, 3.054, 20.391], [0.179, 7.205, 14.965], [5.26, 1.463, 23.033], [3.51, 8.126, 22.549], [1.759, 5.272, 24.558], [5.259, 5.272, 24.56], [5.135, 5.729, 19.126], [1.759, 1.462, 23.035], [8.761, 2.832, 24.508], [0.116, 6.982, 18.955], [5.281, 4.225, 20.549], [8.756, 5.272, 24.562], [7.008, 5.598, 22.746], [0.16, 4.493, 18.834], [7.013, 8.127, 22.548], [1.759, 8.081, 24.502], [7.012, 0.35, 22.745], [1.76, 0.022, 24.561], [3.524, 8.387, 20.396], [0.008, 4.126, 24.137], [1.776, 9.484, 20.436], [5.182, 6.975, 20.848], [8.853, 7.007, 20.898], [8.761, 1.464, 23.036], [0.007, 5.599, 22.748], [0.031, 4.54, 15.999], [4.096, 1.415, 15.835], [5.497, 9.537, 15.466], [0.158, 10.381, 15.148], [10.418, 1.719, 18.885], [7.013, 1.633, 18.939], [5.283, 3.407, 7.323], [8.772, 5.385, 10.561], [1.864, 3.272, 12.177], [7.661, 8.321, 16.467], [3.082, 8.183, 16.374], [1.91, 0.338, 16.994]]}, "structure_after_r2SCAN": {"cell_angstrom": [10.5, 10.5, 30.0], "elements": "O O O O O O Si O O O O O Si Si O O Si O O Si O O Si Si O O O Si O Si Si O O O O O Si O O O Si O O Si Si Si O Si Si Si Si Si O O Si Si O O O O O Si O O Si O O O O O O O Hf O Hf Hf O Hf Hf Hf O Hf O O O O O O O Hf Hf O Hf Hf O O O O Hf O O O Hf O O O O Hf O O O O O Hf O O O Hf Hf Hf O Hf O O O Hf Hf O O O O O O O O O O Hf Hf O O O Hf O Rb Rb O Rb O O Rb Rb Rb Rb Rb O", "tags": "110111010000111101000011111101010110011010100010111110011111100110000001211121212222122121212111212211212112111221112111122221221122122221211122111111111111", "positions_angstrom": [[8.435, 3.368, 13.76], [3.799, 9.586, 13.544], [5.738, 10.232, 6.55], [8.987, 6.208, 17.29], [5.434, 7.543, 13.868], [3.66, 0.373, 11.169], [6.43, 6.566, 7.778], [2.359, 8.665, 11.625], [1.25, 0.537, 7.663], [0.655, 1.933, 5.543], [3.642, 8.702, 6.988], [6.142, 5.999, 9.3], [7.828, 4.823, 14.207], [5.279, 7.045, 10.403], [10.037, 1.355, 9.323], [6.254, 9.806, 12.776], [0.728, 7.141, 8.179], [4.894, 2.445, 9.936], [9.621, 7.134, 5.633], [8.644, 1.46, 8.518], [10.139, 5.967, 7.937], [3.02, 0.403, 5.87], [5.773, 6.434, 12.743], [9.203, 9.827, 12.144], [8.832, 6.06, 13.787], [6.296, 0.5, 10.444], [0.212, 7.063, 12.221], [2.786, 10.081, 12.383], [0.461, 9.756, 5.438], [5.325, 9.2, 13.975], [0.999, 1.764, 8.7], [4.505, 6.22, 11.656], [2.16, 6.698, 7.527], [0.877, 7.39, 9.759], [9.212, 8.807, 13.434], [4.944, 6.432, 7.064], [1.363, 0.512, 6.047], [7.499, 2.458, 9.163], [8.922, 0.874, 12.609], [7.773, 0.113, 8.292], [3.776, 1.199, 9.83], [8.379, 9.39, 6.121], [7.597, 4.644, 15.792], [7.14, 9.61, 7.178], [4.124, 10.233, 6.928], [3.674, 7.267, 7.699], [6.383, 5.11, 13.477], [10.28, 2.947, 6.528], [0.897, 8.157, 11.221], [9.955, 7.314, 13.702], [7.505, 5.546, 17.176], [6.457, 2.063, 10.397], [1.691, 0.534, 12.965], [0.056, 8.493, 7.584], [9.87, 8.713, 6.131], [6.527, 9.596, 11.22], [7.091, 2.672, 11.721], [10.516, 9.517, 11.226], [6.733, 6.938, 11.548], [8.103, 9.342, 11.052], [9.756, 3.177, 11.48], [9.252, 5.818, 6.58], [8.962, 2.128, 7.066], [5.539, 8.672, 10.381], [8.652, 2.507, 12.361], [9.746, 4.379, 5.937], [3.961, 7.389, 9.294], [6.796, 8.162, 7.842], [7.65, 5.815, 6.986], [4.055, 0.388, 8.421], [0.745, 3.134, 7.843], [2.306, 1.961, 9.609], [5.869, 7.365, 23.16], [7.654, 7.397, 19.246], [5.902, 0.979, 19.515], [9.543, 6.409, 19.285], [5.868, 3.481, 24.633], [7.629, 8.905, 20.587], [4.118, 4.777, 24.263], [2.32, 1.087, 18.981], [2.369, 3.481, 24.636], [7.62, 10.028, 24.261], [0.619, 0.998, 22.875], [7.618, 3.527, 22.679], [9.356, 10.138, 20.923], [5.871, 8.733, 24.631], [5.868, 0.673, 24.685], [5.908, 10.127, 20.958], [4.117, 3.526, 22.678], [2.384, 6.276, 19.56], [4.119, 10.027, 24.261], [9.374, 2.379, 21.033], [7.616, 4.777, 24.263], [0.638, 3.683, 20.523], [7.63, 10.255, 18.993], [2.359, 4.885, 20.956], [4.119, 0.999, 22.871], [10.892, 10.319, 18.885], [9.367, 7.363, 23.161], [0.622, 8.778, 22.674], [2.37, 7.646, 21.056], [7.283, 4.772, 18.597], [0.619, 10.025, 24.262], [2.348, 2.39, 20.916], [4.12, 6.25, 22.874], [4.028, 7.565, 19.059], [5.868, 2.362, 21.034], [2.368, 7.363, 23.159], [4.405, 10.255, 18.887], [4.215, 2.279, 19.045], [9.274, 4.852, 20.528], [9.369, 8.732, 24.632], [9.368, 0.674, 24.69], [7.566, 3.702, 20.487], [3.992, 5.079, 18.986], [6.2, 6.497, 17.172], [0.62, 3.525, 22.681], [9.347, 1.023, 19.499], [0.634, 9.038, 20.517], [4.088, 3.672, 20.526], [0.418, 7.362, 14.924], [5.87, 2.114, 23.16], [4.12, 8.776, 22.676], [2.368, 5.923, 24.686], [5.868, 5.923, 24.688], [5.732, 6.325, 19.266], [2.369, 2.113, 23.163], [9.37, 3.482, 24.636], [0.722, 7.599, 19.041], [5.883, 4.87, 20.704], [9.365, 5.923, 24.689], [7.617, 6.249, 22.873], [0.767, 5.103, 18.96], [7.622, 8.778, 22.675], [2.368, 8.732, 24.63], [7.621, 1.001, 22.873], [2.37, 0.672, 24.688], [4.138, 9.011, 20.521], [0.618, 4.777, 24.265], [2.387, 10.114, 20.498], [5.81, 7.611, 20.956], [9.458, 7.626, 20.987], [9.371, 2.114, 23.164], [0.616, 6.249, 22.875], [0.531, 4.82, 16.231], [4.771, 1.833, 16.169], [5.686, 9.775, 15.38], [0.632, 10.296, 15.48], [11.021, 2.334, 19.017], [7.62, 2.226, 19.084], [5.388, 3.406, 7.341], [8.865, 5.556, 10.635], [1.78, 3.142, 12.332], [7.859, 8.786, 16.611], [3.502, 8.703, 16.672], [2.434, 0.939, 17.097]]}, "run_times": ["melt and quench of 2 cells with the learned potential PET-MAD, 64 runs (156 atoms): 2,021 to 5,232 s each on 4 vCPUs (AMD EPYC, Intel Xeon).", "r²SCAN relaxation, 121 runs (156 atoms): 140 to 1,164 s each on 16 vCPUs (AMD EPYC, Intel Xeon).", "HSE06 single point, 4 runs (156 atoms): 389 to 1,005 s each on 16 vCPUs (AMD EPYC, Intel Xeon)."]}